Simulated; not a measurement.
{"formula": "C13H7F4N", "space_group": "P2_1", "property": "Bader charges", "method": {"name": "r²SCAN+rVV10, with Bader's analysis of the density", "program": "our DFT code", "known_error": "In our tests on over 100 crystals, our DFT code's and VASP's mean charges of an element differed by 0.01 e in the median, and by about 0.3 e at most, in perchlorates, where our DFT code's match a calculation with all the electrons."}, "notes": ["Sites are numbered by element in the order of the structure's list, and are given only where an element's atoms differ by 0.05 e or more.", "A Bader charge is not an oxidation state: in a salt it's usually smaller, and in an alloy it also counts how the atoms share the space.", "Our own script averages the atoms' charges, and gives any maximum of the density on a bond between two like atoms of a non-metal or metalloid to those atoms.", "The remaining notes are on the crystal's structure and ground state.", "In a crystal of molecules, the gap in r²SCAN+rVV10 was typically 35 to 45% narrower than by G₀W₀ in our tests."], "values": {"mean_charges_e": {"C": 0.26, "H": 0.1, "N": -1.27, "F": -0.69}, "charges_of_unlike_sites_e": {"C1": 0.0, "C2": 0.5, "C3": -0.02, "C4": 0.04, "C5": 0.02, "C6": 0.47, "C7": 0.03, "C8": 0.48, "C9": 0.73, "C10": 0.54, "C11": -0.01, "C12": 0.52, "C13": 0.03}, "mean_basin_volumes_Å3": {"C": 9.6, "H": 6.2, "N": 16.2, "F": 15.8}}, "structure": {"cell": {"a": 10.88, "b": 3.61, "c": 12.903, "beta": 98.45}, "sites": [["C", "2a", 0.122, 0.0098, 0.131], ["C", "2a", 0.1317, 0.504, 0.646], ["C", "2a", 0.1412, 0.9396, 0.0292], ["C", "2a", 0.1551, 0.4248, 0.546], ["C", "2a", 0.2154, 0.9374, 0.2147], ["C", "2a", 0.2216, 0.6499, 0.724], ["C", "2a", 0.2531, 0.7854, 0.0076], ["C", "2a", 0.2732, 0.5, 0.5237], ["C", "2a", 0.274, 0.6865, 0.9024], ["C", "2a", 0.3268, 0.7946, 0.1939], ["C", "2a", 0.3384, 0.7262, 0.6957], ["C", "2a", 0.3454, 0.717, 0.0923], ["C", "2a", 0.3654, 0.6535, 0.596], ["H", "2a", 0.0341, 0.1204, 0.1472], ["H", "2a", 0.0702, 0.0019, 0.9637], ["H", "2a", 0.0849, 0.3027, 0.488], ["H", "2a", 0.2031, 0.9909, 0.295], ["H", "2a", 0.3646, 0.5658, 0.8951], ["H", "2a", 0.4081, 0.8562, 0.7525], ["H", "2a", 0.456, 0.715, 0.575], ["N", "2a", 0.1901, 0.7299, 0.8225], ["F", "2a", 0.0179, 0.427, 0.6694], ["F", "2a", 0.2985, 0.4178, 0.4271], ["F", "2a", 0.4194, 0.7215, 0.2719], ["F", "2a", 0.4551, 0.568, 0.0777]], "relaxed_in": "r²SCAN+rVV10", "starting_structure": "a measured one from the Crystallography Open Database"}, "ground_state": {"method": "r²SCAN+rVV10", "program": "our DFT code", "energy_above_hull_meV_per_atom": 361, "magnetic_order": "none"}, "run_times": {"this_property": ["Our DFT code, r²SCAN+rVV10 single point with Bader charges (50 atoms, 84 k-points): 22 s on 16 vCPUs (AMD EPYC)."]}}